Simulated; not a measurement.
{"series": "A free film of a compound in the phase monoclinic (P2₁/c) with (-101) faces, 8 layers of cations thick, at its crystal's own lattice, with 1 × (3 O replaced by 2 N) on each face of the cell", "what_changes": "the compound", "about": "These values are gathered from the members' own records, and the series may have further members that aren't given here. A pair of members is compared in the methods that have both. The methods disagree on it if two put it in opposite orders, each by more than any stated margin, and it's otherwise too close to tell if one is within that margin. Signs are counted likewise. A percentage is null where the mean size is within the margin. Agreement between methods doesn't show that they're right.", "quantities": [{"quantity": "the mean surface energy of its two faces, against free NH3 and H2O at 0 K, in J/m²", "methods_and_checks": ["Single points, in VASP unless another code is named, on r²SCAN+rVV10 structures that the learned potential PET-MAD searched, at 0 K with static nuclei. One-shot HSE06 is HSE06's energy and levels on r²SCAN+rVV10's orbitals, without self-consistency. It hasn't been checked against measurements. A search with twice the effort, from another seed, found a lower form, by over 0.02 J/m², in 3 of 34 films with an ending or moved ions that keep their phase. The largest gain was 0.09 J/m², or 8% of their mean surface energy. The records give the forms so found, but a film with no such start may have missed as much."], "members": [{"member": "HfO2", "r²SCAN+rVV10": 3.996, "r²SCAN": 3.706, "PBEsol": 3.351, "LDA": 3.77, "one-shot HSE06": 3.316, "HSE06": 3.309}, {"member": "ZrO2", "r²SCAN+rVV10": 3.757, "r²SCAN": 3.489, "PBEsol": 3.169, "LDA": 3.586, "one-shot HSE06": 3.16, "HSE06": 3.163}, {"member": "Hf0.5Zr0.5O2", "r²SCAN+rVV10": 3.864, "r²SCAN": 3.585, "PBEsol": 3.25, "LDA": 3.668, "one-shot HSE06": 3.225, "HSE06": 3.222}], "agreement": {"margin": 0.02, "all methods": {"on_each_member's_sign": {"agree": 3, "disagree": 0}, "on_each_pair's_order": {"agree": 3, "disagree": 0}}, "r²SCAN against r²SCAN+rVV10": {"on_each_member's_sign": {"agree": 3, "disagree": 0}, "on_each_pair's_order": {"agree": 3, "disagree": 0}, "mean_difference": -0.279, "mean_absolute_difference_as_percent_of_the_mean_size": 7.2, "mean_absolute_difference_in_changes_between_members_as_percent_of_their_mean_size": 9.2}, "PBEsol against r²SCAN+rVV10": {"on_each_member's_sign": {"agree": 3, "disagree": 0}, "on_each_pair's_order": {"agree": 3, "disagree": 0}, "mean_difference": -0.616, "mean_absolute_difference_as_percent_of_the_mean_size": 15.9, "mean_absolute_difference_in_changes_between_members_as_percent_of_their_mean_size": 23.8}, "LDA against r²SCAN+rVV10": {"on_each_member's_sign": {"agree": 3, "disagree": 0}, "on_each_pair's_order": {"agree": 3, "disagree": 0}, "mean_difference": -0.198, "mean_absolute_difference_as_percent_of_the_mean_size": 5.1, "mean_absolute_difference_in_changes_between_members_as_percent_of_their_mean_size": 23.0}, "one-shot HSE06 against r²SCAN+rVV10": {"on_each_member's_sign": {"agree": 3, "disagree": 0}, "on_each_pair's_order": {"agree": 3, "disagree": 0}, "mean_difference": -0.639, "mean_absolute_difference_as_percent_of_the_mean_size": 16.5, "mean_absolute_difference_in_changes_between_members_as_percent_of_their_mean_size": 34.7}, "HSE06 against r²SCAN+rVV10": {"on_each_member's_sign": {"agree": 3, "disagree": 0}, "on_each_pair's_order": {"agree": 3, "disagree": 0}, "mean_difference": -0.641, "mean_absolute_difference_as_percent_of_the_mean_size": 16.6, "mean_absolute_difference_in_changes_between_members_as_percent_of_their_mean_size": 38.9}}}, {"quantity": "the film's energy over the compound's usual crystal, against free NH3 and H2O at 0 K, in meV per cation", "methods_and_checks": ["Single points, in VASP unless another code is named, on r²SCAN+rVV10 structures that the learned potential PET-MAD searched, at 0 K with static nuclei. One-shot HSE06 is HSE06's energy and levels on r²SCAN+rVV10's orbitals, without self-consistency. It hasn't been checked against measurements. A search with twice the effort, from another seed, found a lower form, by over 0.02 J/m², in 3 of 34 films with an ending or moved ions that keep their phase. The largest gain was 0.09 J/m², or 8% of their mean surface energy. The records give the forms so found, but a film with no such start may have missed as much."], "members": [{"member": "HfO2", "r²SCAN+rVV10": 1081.6, "r²SCAN": 1002.9, "PBEsol": 906.9, "LDA": 1020.2, "one-shot HSE06": 897.4, "HSE06": 895.5}, {"member": "ZrO2", "r²SCAN+rVV10": 1037.1, "r²SCAN": 963.0, "PBEsol": 874.6, "LDA": 989.7, "one-shot HSE06": 872.3, "HSE06": 872.9}, {"member": "Hf0.5Zr0.5O2", "r²SCAN+rVV10": 1056.3, "r²SCAN": 979.8, "PBEsol": 888.4, "LDA": 1002.5, "one-shot HSE06": 881.5, "HSE06": 880.7}], "agreement": {"margin": 3.0, "all methods": {"on_each_member's_sign": {"agree": 3, "disagree": 0}, "on_each_pair's_order": {"agree": 3, "disagree": 0}}, "r²SCAN against r²SCAN+rVV10": {"on_each_member's_sign": {"agree": 3, "disagree": 0}, "on_each_pair's_order": {"agree": 3, "disagree": 0}, "mean_difference": -76.4, "mean_absolute_difference_as_percent_of_the_mean_size": 7.2, "mean_absolute_difference_in_changes_between_members_as_percent_of_their_mean_size": 10.3}, "PBEsol against r²SCAN+rVV10": {"on_each_member's_sign": {"agree": 3, "disagree": 0}, "on_each_pair's_order": {"agree": 3, "disagree": 0}, "mean_difference": -168.0, "mean_absolute_difference_as_percent_of_the_mean_size": 15.9, "mean_absolute_difference_in_changes_between_members_as_percent_of_their_mean_size": 27.4}, "LDA against r²SCAN+rVV10": {"on_each_member's_sign": {"agree": 3, "disagree": 0}, "on_each_pair's_order": {"agree": 3, "disagree": 0}, "mean_difference": -54.2, "mean_absolute_difference_as_percent_of_the_mean_size": 5.1, "mean_absolute_difference_in_changes_between_members_as_percent_of_their_mean_size": 31.5}, "one-shot HSE06 against r²SCAN+rVV10": {"on_each_member's_sign": {"agree": 3, "disagree": 0}, "on_each_pair's_order": {"agree": 3, "disagree": 0}, "mean_difference": -175.0, "mean_absolute_difference_as_percent_of_the_mean_size": 16.5, "mean_absolute_difference_in_changes_between_members_as_percent_of_their_mean_size": 43.6}, "HSE06 against r²SCAN+rVV10": {"on_each_member's_sign": {"agree": 3, "disagree": 0}, "on_each_pair's_order": {"agree": 3, "disagree": 0}, "mean_difference": -175.0, "mean_absolute_difference_as_percent_of_the_mean_size": 16.6, "mean_absolute_difference_in_changes_between_members_as_percent_of_their_mean_size": 49.2}}}, {"quantity": "the film's gap, in eV", "methods_and_checks": ["Single points, in VASP unless another code is named, on r²SCAN+rVV10 structures that the learned potential PET-MAD searched, at 0 K with static nuclei. One-shot HSE06 is HSE06's energy and levels on r²SCAN+rVV10's orbitals, without self-consistency. The crystals' ionisation energies in HSE06, one-shot or self-consistent, against 9 from photoemission on oxides and GaN: 7% off on average (our mark is 10%), and 3 are too large in size; the changes between them are 71% off (mark 50%), and 24 of 27 go the right way. This missed our marks. A search with twice the effort, from another seed, found a lower form, by over 0.02 J/m², in 3 of 34 films with an ending or moved ions that keep their phase. The largest gain was 0.09 J/m², or 8% of their mean surface energy. The records give the forms so found, but a film with no such start may have missed as much. One-shot gaps are wider than self-consistent ones by 10% in TiO2, 32% in CeO2, and within 5% of them in our other compounds that had both."], "members": [{"member": "HfO2", "r²SCAN+rVV10": 4.19, "one-shot HSE06": 5.25, "HSE06": 5.19}, {"member": "ZrO2", "r²SCAN+rVV10": 3.79, "one-shot HSE06": 4.81, "HSE06": 4.76}, {"member": "Hf0.5Zr0.5O2", "r²SCAN+rVV10": 3.87, "one-shot HSE06": 4.92, "HSE06": 4.86}], "agreement": {"margin": 0.05, "all methods": {"on_each_member's_sign": {"agree": 3, "disagree": 0}, "on_each_pair's_order": {"agree": 3, "disagree": 0}}, "one-shot HSE06 against r²SCAN+rVV10": {"on_each_member's_sign": {"agree": 3, "disagree": 0}, "on_each_pair's_order": {"agree": 3, "disagree": 0}, "mean_difference": 1.04, "mean_absolute_difference_as_percent_of_the_mean_size": 26.4, "mean_absolute_difference_in_changes_between_members_as_percent_of_their_mean_size": 10.0}, "HSE06 against r²SCAN+rVV10": {"on_each_member's_sign": {"agree": 3, "disagree": 0}, "on_each_pair's_order": {"agree": 3, "disagree": 0}, "mean_difference": 0.987, "mean_absolute_difference_as_percent_of_the_mean_size": 25.0, "mean_absolute_difference_in_changes_between_members_as_percent_of_their_mean_size": 7.5}}}, {"quantity": "the crystal's ionisation energy through the film's faces, as their mean, in eV", "methods_and_checks": ["Single points, in VASP unless another code is named, on r²SCAN+rVV10 structures that the learned potential PET-MAD searched, at 0 K with static nuclei. One-shot HSE06 is HSE06's energy and levels on r²SCAN+rVV10's orbitals, without self-consistency. The crystals' ionisation energies in HSE06, one-shot or self-consistent, against 9 from photoemission on oxides and GaN: 7% off on average (our mark is 10%), and 3 are too large in size; the changes between them are 71% off (mark 50%), and 24 of 27 go the right way. This missed our marks. A search with twice the effort, from another seed, found a lower form, by over 0.02 J/m², in 3 of 34 films with an ending or moved ions that keep their phase. The largest gain was 0.09 J/m², or 8% of their mean surface energy. The records give the forms so found, but a film with no such start may have missed as much. One-shot gaps are wider than self-consistent ones by 10% in TiO2, 32% in CeO2, and within 5% of them in our other compounds that had both."], "members": [{"member": "HfO2", "r²SCAN+rVV10": 7.02, "one-shot HSE06": 7.76, "HSE06": 7.71}, {"member": "ZrO2", "r²SCAN+rVV10": 6.91, "one-shot HSE06": 7.65, "HSE06": 7.6}, {"member": "Hf0.5Zr0.5O2", "r²SCAN+rVV10": 6.98, "one-shot HSE06": 7.71, "HSE06": 7.67}], "agreement": {"margin": 0.05, "all methods": {"on_each_member's_sign": {"agree": 3, "disagree": 0}, "on_each_pair's_order": {"agree": 2, "disagree": 0, "too_close_to_tell": 1}}, "one-shot HSE06 against r²SCAN+rVV10": {"on_each_member's_sign": {"agree": 3, "disagree": 0}, "on_each_pair's_order": {"agree": 2, "disagree": 0, "too_close_to_tell": 1}, "mean_difference": 0.737, "mean_absolute_difference_as_percent_of_the_mean_size": 10.6, "mean_absolute_difference_in_changes_between_members_as_percent_of_their_mean_size": 9.1}, "HSE06 against r²SCAN+rVV10": {"on_each_member's_sign": {"agree": 3, "disagree": 0}, "on_each_pair's_order": {"agree": 2, "disagree": 0, "too_close_to_tell": 1}, "mean_difference": 0.69, "mean_absolute_difference_as_percent_of_the_mean_size": 9.9, "mean_absolute_difference_in_changes_between_members_as_percent_of_their_mean_size": 0.0}}}, {"quantity": "the energy of the change from the bare film, against free NH3 and H2O at 0 K, in eV for each (3 O replaced by 2 N)", "methods_and_checks": ["Single points, in VASP unless another code is named, on r²SCAN+rVV10 structures that the learned potential PET-MAD searched, at 0 K with static nuclei. One-shot HSE06 is HSE06's energy and levels on r²SCAN+rVV10's orbitals, without self-consistency. It hasn't been checked against measurements. A search with twice the effort, from another seed, found a lower form, by over 0.02 J/m², in 3 of 34 films with an ending or moved ions that keep their phase. The largest gain was 0.09 J/m², or 8% of their mean surface energy. The records give the forms so found, but a film with no such start may have missed as much."], "members": [{"member": "HfO2", "r²SCAN+rVV10": 4.646, "r²SCAN": 4.525, "PBEsol": 4.018, "LDA": 4.451, "one-shot HSE06": 3.991, "HSE06": 3.987}, {"member": "ZrO2", "r²SCAN+rVV10": 4.644, "r²SCAN": 4.468, "PBEsol": 4.034, "LDA": 4.568, "one-shot HSE06": 3.959, "HSE06": 3.965}, {"member": "Hf0.5Zr0.5O2", "r²SCAN+rVV10": 4.675, "r²SCAN": 4.498, "PBEsol": 4.039, "LDA": 4.569, "one-shot HSE06": 3.959, "HSE06": 3.961}], "agreement": {"margin": 0.03, "all methods": {"on_each_member's_sign": {"agree": 3, "disagree": 0}, "on_each_pair's_order": {"agree": 0, "disagree": 2, "too_close_to_tell": 1}}, "r²SCAN against r²SCAN+rVV10": {"on_each_member's_sign": {"agree": 3, "disagree": 0}, "on_each_pair's_order": {"agree": 0, "disagree": 0, "too_close_to_tell": 3}, "mean_difference": -0.158, "mean_absolute_difference_as_percent_of_the_mean_size": 3.4, "mean_absolute_difference_in_changes_between_members_as_percent_of_their_mean_size": null}, "PBEsol against r²SCAN+rVV10": {"on_each_member's_sign": {"agree": 3, "disagree": 0}, "on_each_pair's_order": {"agree": 0, "disagree": 0, "too_close_to_tell": 3}, "mean_difference": -0.625, "mean_absolute_difference_as_percent_of_the_mean_size": 13.4, "mean_absolute_difference_in_changes_between_members_as_percent_of_their_mean_size": null}, "LDA against r²SCAN+rVV10": {"on_each_member's_sign": {"agree": 3, "disagree": 0}, "on_each_pair's_order": {"agree": 0, "disagree": 0, "too_close_to_tell": 3}, "mean_difference": -0.126, "mean_absolute_difference_as_percent_of_the_mean_size": 2.7, "mean_absolute_difference_in_changes_between_members_as_percent_of_their_mean_size": null}, "one-shot HSE06 against r²SCAN+rVV10": {"on_each_member's_sign": {"agree": 3, "disagree": 0}, "on_each_pair's_order": {"agree": 0, "disagree": 0, "too_close_to_tell": 3}, "mean_difference": -0.685, "mean_absolute_difference_as_percent_of_the_mean_size": 14.7, "mean_absolute_difference_in_changes_between_members_as_percent_of_their_mean_size": null}, "HSE06 against r²SCAN+rVV10": {"on_each_member's_sign": {"agree": 3, "disagree": 0}, "on_each_pair's_order": {"agree": 0, "disagree": 0, "too_close_to_tell": 3}, "mean_difference": -0.684, "mean_absolute_difference_as_percent_of_the_mean_size": 14.7, "mean_absolute_difference_in_changes_between_members_as_percent_of_their_mean_size": null}}}, {"quantity": "the mean surface stress, in N/m", "methods_and_checks": ["Single points, in VASP unless another code is named, on r²SCAN+rVV10 structures that the learned potential PET-MAD searched, at 0 K with static nuclei. One-shot HSE06 is HSE06's energy and levels on r²SCAN+rVV10's orbitals, without self-consistency. It hasn't been checked against measurements. A search with twice the effort, from another seed, found a lower form, by over 0.02 J/m², in 3 of 34 films with an ending or moved ions that keep their phase. The largest gain was 0.09 J/m², or 8% of their mean surface energy. The records give the forms so found, but a film with no such start may have missed as much."], "members": [{"member": "HfO2", "r²SCAN+rVV10": -0.09}, {"member": "ZrO2", "r²SCAN+rVV10": -0.03}, {"member": "Hf0.5Zr0.5O2", "r²SCAN+rVV10": -0.03}]}]}